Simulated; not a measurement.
{"formula": "Tl2S", "space_group": "R3", "property": "relaxed structure and ground state", "method": {"name": "r²SCAN+D3", "program": "dft", "in_general": "The crystal is relaxed with density functional theory in a plane-wave PAW code, using r²SCAN+D3, with spin. That is r²SCAN, a meta-GGA functional, with the D3(BJ) correction for dispersion forces. DFT starts from a learned potential's guess (PET-MAD or PET-OMat) where that lies near the starting structure, and from the starting structure too where the guess goes far. A few collinear magnetic orders are tried wherever a moment survives, and the relaxation keeps the starting symmetry unless such an order lowers it. All this is at 0 K, for perfectly ordered crystals, without zero-point energy, spin–orbit coupling or a Hubbard U. D3 adds an attraction between pairs of atoms, whose strength goes by their elements and their numbers of neighbours. It is used with Becke–Johnson damping and without its three-body term. D4 has one, but its pair terms differ too, since they depend on charges and have other fitted numbers. In the binding between layers, chains or molecules, that difference outweighed the triples in about half of 38 crystals that we compared. For some elements the pairs' strength can change abruptly with the number of neighbours, which put steps of up to 75 meV per atom in the energies of their measured crystals as we scaled the cells. Such steps turned up with Cr, Mn, Fe, Co, Ni, Ge, Mo, Tc, Ru, Pd, In, Sn, W, Re, Tl and Pb, though seldom with some of them.", "caveats": ["Spin–orbit coupling, which is left out, may narrow this gap. In our tests on 202 insulators with thallium, pooled over methods from PBE and r²SCAN to hybrids and G₀W₀, it took 0.15 eV off the gap in the median, and up to 1.0."]}, "notes": ["The dispersion term of r²SCAN+D3 can change abruptly with an atom's number of neighbours. As we scaled measured crystals' cells, this put steps of up to 6 meV per atom in the energies of some with Tl. We didn't check this crystal or its elements' references for such a step. One could make its cell and energy wrong."], "structure": {"cell": {"a": 12.226, "c": 18.316}, "sites": [["Tl", "9b", 0.0777, 0.8752, 0], ["Tl", "9b", 0.0935, 0.5621, 0.9805], ["Tl", "9b", 0.0942, 0.5669, 0.3118], ["Tl", "9b", 0.1979, 0.425, 0.8474], ["Tl", "9b", 0.2043, 0.0793, 0.8276], ["Tl", "9b", 0.2054, 0.0823, 0.4941], ["S", "3a", 0, 0, 0.1119], ["S", "3a", 0, 0, 0.3848], ["S", "3a", 0, 0, 0.7177], ["S", "9b", 0.0021, 0.6608, 0.1022], ["S", "9b", 0.0063, 0.3405, 0.7246]], "relaxed_in": "r²SCAN+D3", "starting_structure": "a measured one from the Crystallography Open Database", "before_relaxation": {"space_group": "R3", "cell": {"a": 12.15, "c": 18.19}, "sites": [["Tl", "9b", 0.0773, 0.8743, 0], ["Tl", "9b", 0.0935, 0.562, 0.9812], ["Tl", "9b", 0.0948, 0.5679, 0.3122], ["Tl", "9b", 0.1986, 0.426, 0.8494], ["Tl", "9b", 0.2045, 0.0791, 0.8298], ["Tl", "9b", 0.2066, 0.0821, 0.496], ["S", "3a", 0, 0, 0.1146], ["S", "3a", 0, 0, 0.3859], ["S", "3a", 0, 0, 0.7187], ["S", "9b", 0.0025, 0.663, 0.105], ["S", "9b", 0.0099, 0.3425, 0.7248]]}}, "values": {"volume_Å3_per_atom": 29.27, "density_g_per_cm3": 8.34, "formation_energy_eV_per_atom": -0.431, "band_gap_eV": 1.15, "least_direct_gap_eV": 1.32, "magnetic_order": "none"}, "measured": ["Measured at an unlisted temperature: a = 12.150 Å and c = 18.190 Å (Giester et al., Journal of Solid State Chemistry, 2002; COD 9012277). The relaxed volume is 2.0% larger. In the measured cell, the relaxed fractional coordinates put every atom within 0.05 Å of its measured place."], "notes_on_the_results": {"notes": ["Relaxed Tl₂S: space group R3, 27 atoms in the primitive cell, 29.27 Å³ per atom, 8.34 g/cm³", "Neighbours: Tl1 has 3 S (1 at 2.84, 1 at 2.97 and 1 at 2.98 Å) and 6 Tl at 3.55 to 3.84 Å. Tl2 and Tl4 have 3 S at 2.86 to 3.03 Å and 4 Tl at 3.53 to 3.68 Å. Tl3 has 3 S (1 at 2.87, 1 at 2.89 and 1 at 3.08 Å) and 5 Tl at 3.55 to 3.68 Å. Tl5 has 3 S (1 at 2.84 and 2 at 2.97 Å) and 7 Tl at 3.56 to 3.88 Å. Tl6 has 3 S (1 at 2.85, 1 at 2.93 and 1 at 2.97 Å) and 3 Tl (1 at 3.63 and 2 at 3.68 Å). S1, S2, S3, S4 and S5 have 6 Tl at 2.84 to 3.08 Å [STl₆ octahedron, angles 72 to 109°].", "The strongest bonds, judged by their lengths, form layers, and the shortest contact between those is Tl–Tl at 3.53 Å.", "DFT ends in this structure both from the starting structure and from a learned potential's guess.", "Formation energy: −0.431 eV per atom, from hcp Tl (space group P6_3/mmc) and orthorhombic S₈ (space group Fddd).", "Magnetism: no moments survive from a start with parallel spins.", "Band gap (r²SCAN+D3): 1.15 eV, indirect, from Γ to the zone-boundary point k = (0, 0.5, 1). The least direct gap is 1.32 eV, at a point near k = (0.1, 0.17, 0.41). Spin–orbit coupling, which is left out, may narrow this gap. In our tests on 202 insulators with thallium, pooled over methods from PBE and r²SCAN to hybrids and G₀W₀, it took 0.15 eV off the gap in the median, and up to 1.0. Here k is in the reciprocal axes of the conventional cell."]}, "run_times": {"this_calculation": ["The learned potential PET-MAD, first guess at the structure, which DFT may not use (27 atoms): 13 s on 4 vCPUs (AMD EPYC).", "r²SCAN+D3 single point, 2 runs (27 atoms, 3×3×3 k-mesh, spin-polarised): 10 to 11 s each on 16 vCPUs (AMD EPYC).", "r²SCAN+D3 relaxation, 4 runs (27 atoms): from 10 s (3×3×3 k-mesh, 4 steps) to 29 s (3×3×3 k-mesh, 5 steps) on 16 vCPUs, summing to 84 s.", "r²SCAN+D3 single point with band energies, 3 runs (27 atoms, 3×3×3 k-mesh): from 20 s (bands at 38 k-points) to 25 s (bands at 50 k-points) on 16 vCPUs (AMD EPYC), summing to 66 s.", "s-dftd3, D3 dispersion energies at several volumes (27 atoms): 2 s on 4 vCPUs (AMD EPYC).", "Together these used 47 vCPU-minutes."]}}